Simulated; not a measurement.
{"material": "amorphous Dy₀.₇Ge₀.₃O₁.₆₅ on 4H-SiC", "family": "amorphous insulators on GaN and silicon carbide", "design": {"channel": "4H-SiC", "host": "Dy", "guest": "Ge", "share": 0.3, "nitrogen": 0}, "what": "one periodic stack of amorphous Dy₀.₇Ge₀.₃O₁.₆₅ and 4H-SiC(0001), with two interfaces", "formula": "Dy26C120Ge11H24O73Si120", "method": "Quenched from the melt with the learned potential PET-MAD, and partly relaxed in r²SCAN (our DFT code) with the channel's inner planes held. The barriers use this stack's line-up, HSE06 edges for the channel, and dielectric-dependent PBE0 edges for the vibrating glass. The channel is two mirrored halves, whose backs are capped with hydrogen and face each other across a gap.", "check_against_measurements": {"summary": "Barriers for holes were compared with 18 photoemission values from three groups, mostly of simple oxides on GaN. A change of insulator within one group's values was 0.63 eV off, against 1.03 eV for predicting no change, but among the metal oxides alone it was hardly better than predicting no change. Barriers for electrons failed the same check (1.6 eV off, no better than no change), and oxynitrides, the interface's own dipole and the other properties are unchecked.", "properties": {"barrier for holes": {"bar": "missed, with an error in a change of 0.63 eV, where 0.5 was allowed and predicting no change gives 1.03", "least_change_taken_as_resolved": "0.65 eV"}}, "failed": {"barrier for electrons": "an error in a change of 1.63 eV, against a bar of 0.50 and 1.60 for predicting no change"}}, "known_limit": "Against 12 measured cases on GaN and SiC, ten of this method's conduction edges were within about 0.8 eV, as often high as low. MgO's was about 3 eV too low, and that of an oxide of Al and Ti 1.5 eV too high. So a change in the barrier for electrons between insulators was no better than predicting none. Where our DFT code holds a lanthanide's 4f shell in the core, it uses pslibrary's PAW files with an added f projector. That projector was set by agreement with VASP, so a repeat in VASP isn't wholly independent.", "caveats": ["The learned potential treated Dy as Y. DFT has Dy with its 4f shell in the core, so the edges leave out any 4f levels.", "By our own rule, a cell is partly crystallised if its cations' strongest Bragg peak is over half a perfect crystal's. Glassy ones have 0.15 to 0.4 of it, and some lie between.", "The hybrid's gaps of these glasses can miss those of real films by about 2 eV either way. Silica's is 9.9 eV against a measured 8.9 (Afanas'ev and Stesmans, 2000), and MgO's barriers on GaN are 2.3 eV for holes and 0.1 for electrons, against a measured 1.2 and 2.8 (Supardan and colleagues, 2019)."], "quench_ps": 13.8, "partly_crystallised": false, "strongest_bragg_peak_of_the_cations": 0.303, "barriers_ev": {"electrons": 0.365, "holes": 2.219}, "r2scan_gap_at_one_k_point_ev": 2.392, "largest_force_left_ev_angstrom": 0.274, "structure_from_learned_potential": {"lattice_angstrom": [[9.228, 5.328, 0.0], [-9.228, 5.328, 0.0], [0.0, 0.0, 44.978]], "sites_fractional": [["Si", 0.9996, 0.5028, 0.6098], ["Si", 0.1726, 0.8362, 0.6094], ["Si", 0.0045, 0.9999, 0.6094], ["Si", 0.1651, 0.3321, 0.6082], ["Si", 0.3369, 0.6667, 0.6107], ["Si", 0.337, 0.1703, 0.6095], ["Si", 0.5019, 0.5052, 0.608], ["Si", 0.6711, 0.8362, 0.6107], ["Si", 0.506, 0.0061, 0.6084], ["Si", 0.6677, 0.3349, 0.6079], ["Si", 0.8387, 0.6732, 0.6085], ["Si", 0.8374, 0.1704, 0.6077], ["C", 0.1704, 0.6684, 0.5964], ["C", 0.3375, 0.0025, 0.5956], ["C", 0.1683, 0.1664, 0.5951], ["C", 0.3333, 0.5013, 0.5951], ["C", 0.5028, 0.8356, 0.5965], ["C", 0.5026, 0.3371, 0.5952], ["C", 0.6708, 0.6712, 0.5951], ["C", 0.838, 0.0025, 0.5959], ["C", 0.6705, 0.17, 0.5943], ["C", 0.8339, 0.5032, 0.5953], ["C", 0.0063, 0.8363, 0.595], ["C", 0.0009, 0.3371, 0.5947], ["Si", 0.1676, 0.6669, 0.5538], ["Si", 0.3337, 0.0001, 0.5534], ["Si", 0.1666, 0.1663, 0.5533], ["Si", 0.3331, 0.5004, 0.5533], ["Si", 0.5002, 0.8333, 0.5539], ["Si", 0.5003, 0.334, 0.5532], ["Si", 0.6674, 0.6676, 0.5533], ["Si", 0.8342, 0.0003, 0.5535], ["Si", 0.6672, 0.1671, 0.5527], ["Si", 0.8333, 0.5005, 0.5533], ["Si", 0.0013, 0.834, 0.5531], ["Si", 0.0, 0.3341, 0.5531], ["C", 0.1667, 0.5, 0.5394], ["C", 0.3333, 0.8333, 0.5394], ["C", 0.1667, 1.0, 0.5394], ["C", 0.3333, 0.3333, 0.5394], ["C", 0.5, 0.6667, 0.5394], ["C", 0.5, 0.1667, 0.5394], ["C", 0.6667, 0.5, 0.5394], ["C", 0.8333, 0.8333, 0.5394], ["C", 0.6667, 1.0, 0.5394], ["C", 0.8333, 0.3333, 0.5394], ["C", 0.0, 0.6667, 0.5394], ["C", 0.0, 0.1667, 0.5394], ["Si", 0.1667, 0.5, 0.4973], ["Si", 0.3333, 0.8333, 0.4973], ["Si", 0.1667, 1.0, 0.4973], ["Si", 0.3333, 0.3333, 0.4973], ["Si", 0.5, 0.6667, 0.4973], ["Si", 0.5, 0.1667, 0.4973], ["Si", 0.6667, 0.5, 0.4973], ["Si", 0.8333, 0.8333, 0.4973], ["Si", 0.6667, 1.0, 0.4973], ["Si", 0.8333, 0.3333, 0.4973], ["Si", 0.0, 0.6667, 0.4973], ["Si", 0.0, 0.1667, 0.4973], ["C", 0.1667, 0.6667, 0.4833], ["C", 0.3333, 0.0, 0.4833], ["C", 0.1667, 0.1667, 0.4833], ["C", 0.3333, 0.5, 0.4833], ["C", 0.5, 0.8333, 0.4833], ["C", 0.5, 0.3333, 0.4833], ["C", 0.6667, 0.6667, 0.4833], ["C", 0.8333, 0.0, 0.4833], ["C", 0.6667, 0.1667, 0.4833], ["C", 0.8333, 0.5, 0.4833], ["C", 0.0, 0.8333, 0.4833], ["C", 0.0, 0.3333, 0.4833], ["Si", 0.1667, 0.6667, 0.4413], ["Si", 0.3333, 0.0, 0.4413], ["Si", 0.1667, 0.1667, 0.4413], ["Si", 0.3333, 0.5, 0.4413], ["Si", 0.5, 0.8333, 0.4413], ["Si", 0.5, 0.3333, 0.4413], ["Si", 0.6667, 0.6667, 0.4413], ["Si", 0.8333, 0.0, 0.4413], ["Si", 0.6667, 0.1667, 0.4413], ["Si", 0.8333, 0.5, 0.4413], ["Si", 0.0, 0.8333, 0.4413], ["Si", 0.0, 0.3333, 0.4413], ["C", 1.0, 0.5, 0.4275], ["C", 0.1667, 0.8333, 0.4275], ["C", 0.0, 0.0, 0.4275], ["C", 0.1667, 0.3333, 0.4275], ["C", 0.3333, 0.6667, 0.4275], ["C", 0.3333, 0.1667, 0.4275], ["C", 0.5, 0.5, 0.4275], ["C", 0.6667, 0.8333, 0.4275], ["C", 0.5, 1.0, 0.4275], ["C", 0.6667, 0.3333, 0.4275], ["C", 0.8333, 0.6667, 0.4275], ["C", 0.8333, 0.1667, 0.4275], ["Si", 1.0, 0.5, 0.3854], ["Si", 0.1667, 0.8333, 0.3854], ["Si", 0.0, 0.0, 0.3854], ["Si", 0.1667, 0.3333, 0.3854], ["Si", 0.3333, 0.6667, 0.3854], ["Si", 0.3333, 0.1667, 0.3854], ["Si", 0.5, 0.5, 0.3854], ["Si", 0.6667, 0.8333, 0.3854], ["Si", 0.5, 1.0, 0.3854], ["Si", 0.6667, 0.3333, 0.3854], ["Si", 0.8333, 0.6667, 0.3854], ["Si", 0.8333, 0.1667, 0.3854], ["C", 0.1667, 0.6667, 0.3713], ["C", 0.3333, 0.0, 0.3713], ["C", 0.1667, 0.1667, 0.3713], ["C", 0.3333, 0.5, 0.3713], ["C", 0.5, 0.8333, 0.3713], ["C", 0.5, 0.3333, 0.3713], ["C", 0.6667, 0.6667, 0.3713], ["C", 0.8333, 0.0, 0.3713], ["C", 0.6667, 0.1667, 0.3713], ["C", 0.8333, 0.5, 0.3713], ["C", 0.0, 0.8333, 0.3713], ["C", 0.0, 0.3333, 0.3713], ["H", 0.1667, 0.6667, 0.3476], ["H", 0.3333, 0.0, 0.3476], ["H", 0.1667, 0.1667, 0.3476], ["H", 0.3333, 0.5, 0.3476], ["H", 0.5, 0.8333, 0.3476], ["H", 0.5, 0.3333, 0.3476], ["H", 0.6667, 0.6667, 0.3476], ["H", 0.8333, 0.0, 0.3476], ["H", 0.6667, 0.1667, 0.3476], ["H", 0.8333, 0.5, 0.3476], ["H", 0.0, 0.8333, 0.3476], ["H", 0.0, 0.3333, 0.3476], ["Si", 0.0012, 0.5043, 0.0], ["Si", 0.1679, 0.8352, 0.9995], ["Si", 0.0011, 0.0042, 0.0009], ["Si", 0.169, 0.3352, 1.0], ["Si", 0.3302, 0.6669, 0.9989], ["Si", 0.334, 0.1727, 0.0019], ["Si", 0.5005, 0.5033, 0.9996], ["Si", 0.664, 0.8388, 0.9988], ["Si", 0.5031, 0.0121, 0.9996], ["Si", 0.6715, 0.3414, 0.0005], ["Si", 0.8353, 0.6749, 0.0016], ["Si", 0.8349, 0.1687, 0.9975], ["C", 0.1663, 0.6681, 0.0138], ["C", 0.3336, 0.0043, 0.0139], ["C", 0.1673, 0.1708, 0.0151], ["C", 0.3345, 0.5031, 0.0137], ["C", 0.4967, 0.838, 0.0127], ["C", 0.5038, 0.3385, 0.0141], ["C", 0.6655, 0.671, 0.0132], ["C", 0.8324, 0.0026, 0.0137], ["C", 0.6714, 0.1744, 0.0134], ["C", 0.8362, 0.5059, 0.0143], ["C", 0.0028, 0.8378, 0.0145], ["C", 0.0016, 0.3367, 0.0124], ["Si", 0.1666, 0.6668, 0.0559], ["Si", 0.3332, 0.0004, 0.0559], ["Si", 0.1665, 0.1674, 0.0565], ["Si", 0.3336, 0.5007, 0.0558], ["Si", 0.4993, 0.8342, 0.0553], ["Si", 0.5009, 0.3343, 0.0562], ["Si", 0.6662, 0.6677, 0.0557], ["Si", 0.8328, 0.0005, 0.0556], ["Si", 0.6677, 0.1678, 0.0557], ["Si", 0.834, 0.5008, 0.0563], ["Si", 0.0006, 0.8342, 0.0562], ["Si", 0.0002, 0.3336, 0.0554], ["C", 0.1667, 0.5, 0.0699], ["C", 0.3333, 0.8333, 0.0699], ["C", 0.1667, 1.0, 0.0699], ["C", 0.3333, 0.3333, 0.0699], ["C", 0.5, 0.6667, 0.0699], ["C", 0.5, 0.1667, 0.0699], ["C", 0.6667, 0.5, 0.0699], ["C", 0.8333, 0.8333, 0.0699], ["C", 0.6667, 1.0, 0.0699], ["C", 0.8333, 0.3333, 0.0699], ["C", 0.0, 0.6667, 0.0699], ["C", 0.0, 0.1667, 0.0699], ["Si", 0.1667, 0.5, 0.112], ["Si", 0.3333, 0.8333, 0.112], ["Si", 0.1667, 1.0, 0.112], ["Si", 0.3333, 0.3333, 0.112], ["Si", 0.5, 0.6667, 0.112], ["Si", 0.5, 0.1667, 0.112], ["Si", 0.6667, 0.5, 0.112], ["Si", 0.8333, 0.8333, 0.112], ["Si", 0.6667, 1.0, 0.112], ["Si", 0.8333, 0.3333, 0.112], ["Si", 0.0, 0.6667, 0.112], ["Si", 0.0, 0.1667, 0.112], ["C", 0.1667, 0.6667, 0.126], ["C", 0.3333, 0.0, 0.126], ["C", 0.1667, 0.1667, 0.126], ["C", 0.3333, 0.5, 0.126], ["C", 0.5, 0.8333, 0.126], ["C", 0.5, 0.3333, 0.126], ["C", 0.6667, 0.6667, 0.126], ["C", 0.8333, 0.0, 0.126], ["C", 0.6667, 0.1667, 0.126], ["C", 0.8333, 0.5, 0.126], ["C", 0.0, 0.8333, 0.126], ["C", 0.0, 0.3333, 0.126], ["Si", 0.1667, 0.6667, 0.168], ["Si", 0.3333, 0.0, 0.168], ["Si", 0.1667, 0.1667, 0.168], ["Si", 0.3333, 0.5, 0.168], ["Si", 0.5, 0.8333, 0.168], ["Si", 0.5, 0.3333, 0.168], ["Si", 0.6667, 0.6667, 0.168], ["Si", 0.8333, 0.0, 0.168], ["Si", 0.6667, 0.1667, 0.168], ["Si", 0.8333, 0.5, 0.168], ["Si", 0.0, 0.8333, 0.168], ["Si", 0.0, 0.3333, 0.168], ["C", 1.0, 0.5, 0.1818], ["C", 0.1667, 0.8333, 0.1818], ["C", 0.0, 0.0, 0.1818], ["C", 0.1667, 0.3333, 0.1818], ["C", 0.3333, 0.6667, 0.1818], ["C", 0.3333, 0.1667, 0.1818], ["C", 0.5, 0.5, 0.1818], ["C", 0.6667, 0.8333, 0.1818], ["C", 0.5, 1.0, 0.1818], ["C", 0.6667, 0.3333, 0.1818], ["C", 0.8333, 0.6667, 0.1818], ["C", 0.8333, 0.1667, 0.1818], ["Si", 1.0, 0.5, 0.2239], ["Si", 0.1667, 0.8333, 0.2239], ["Si", 0.0, 0.0, 0.2239], ["Si", 0.1667, 0.3333, 0.2239], ["Si", 0.3333, 0.6667, 0.2239], ["Si", 0.3333, 0.1667, 0.2239], ["Si", 0.5, 0.5, 0.2239], ["Si", 0.6667, 0.8333, 0.2239], ["Si", 0.5, 1.0, 0.2239], ["Si", 0.6667, 0.3333, 0.2239], ["Si", 0.8333, 0.6667, 0.2239], ["Si", 0.8333, 0.1667, 0.2239], ["C", 0.1667, 0.6667, 0.2379], ["C", 0.3333, 0.0, 0.2379], ["C", 0.1667, 0.1667, 0.2379], ["C", 0.3333, 0.5, 0.2379], ["C", 0.5, 0.8333, 0.2379], ["C", 0.5, 0.3333, 0.2379], ["C", 0.6667, 0.6667, 0.2379], ["C", 0.8333, 0.0, 0.2379], ["C", 0.6667, 0.1667, 0.2379], ["C", 0.8333, 0.5, 0.2379], ["C", 0.0, 0.8333, 0.2379], ["C", 0.0, 0.3333, 0.2379], ["H", 0.1667, 0.6667, 0.2617], ["H", 0.3333, 0.0, 0.2617], ["H", 0.1667, 0.1667, 0.2617], ["H", 0.3333, 0.5, 0.2617], ["H", 0.5, 0.8333, 0.2617], ["H", 0.5, 0.3333, 0.2617], ["H", 0.6667, 0.6667, 0.2617], ["H", 0.8333, 0.0, 0.2617], ["H", 0.6667, 0.1667, 0.2617], ["H", 0.8333, 0.5, 0.2617], ["H", 0.0, 0.8333, 0.2617], ["H", 0.0, 0.3333, 0.2617], ["O", 0.348, 0.5383, 0.841], ["O", 0.1714, 0.2195, 0.8491], ["Dy", 0.7687, 0.5136, 0.6805], ["O", 0.0384, 0.4469, 0.8795], ["Ge", 0.0323, 0.833, 0.6692], ["O", 0.8587, 0.2112, 0.7592], ["O", 0.5114, 0.0383, 0.9635], ["O", 0.6595, 0.0436, 0.6933], ["O", 0.4447, 0.0744, 0.7108], ["O", 0.6563, 0.6268, 0.8059], ["Ge", 0.5289, 0.2378, 0.8226], ["Dy", 0.5618, 0.7851, 0.7423], ["O", 0.4912, 0.7434, 0.6966], ["O", 0.3201, 0.7235, 0.8959], ["Dy", 0.2976, 0.8987, 0.8679], ["O", 0.5627, 0.3508, 0.8531], ["O", 0.9137, 0.0006, 0.8157], ["Ge", 0.1806, 0.6368, 0.7504], ["O", 0.5032, 0.5159, 0.644], ["Dy", 0.2236, 0.2133, 0.6781], ["O", 0.0091, 0.0082, 0.965], ["O", 0.3452, 0.6749, 0.771], ["Dy", 0.7711, 0.1117, 0.8007], ["O", 0.1244, 0.9791, 0.6952], ["O", 0.9653, 0.6928, 0.6953], ["O", 0.3394, 0.1741, 0.6449], ["Dy", 0.5516, 0.2008, 0.9259], ["O", 0.2941, 0.4497, 0.6901], ["O", 0.4665, 0.0559, 0.8341], ["Dy", 0.9843, 0.0166, 0.8656], ["O", 0.1742, 0.3426, 0.7909], ["Dy", 0.6591, 0.1834, 0.7344], ["Dy", 0.3687, 0.3719, 0.8728], ["O", 0.2524, 0.7928, 0.7274], ["Dy", 0.073, 0.2742, 0.7458], ["O", 0.9901, 0.5098, 0.962], ["O", 0.1718, 0.8325, 0.9635], ["Ge", 0.8752, 0.2735, 0.8771], ["Dy", 0.5324, 0.7371, 0.8706], ["O", 0.5021, 0.5525, 0.7519], ["Ge", 0.8439, 0.5317, 0.9472], ["O", 0.9896, 0.5022, 0.6456], ["Dy", 0.2507, 0.0074, 0.7363], ["O", 0.1355, 0.9386, 0.8455], ["O", 0.4924, 0.4913, 0.9628], ["Dy", 0.1765, 0.9976, 0.936], ["O", 0.0511, 0.5912, 0.7789], ["O", 0.6683, 0.3232, 0.645], ["O", 0.7978, 0.8642, 0.7205], ["Dy", 0.4624, 0.8494, 0.9356], ["O", 0.6317, 0.8976, 0.9044], ["O", 0.3319, 0.2621, 0.7272], ["O", 0.2316, 0.7335, 0.8307], ["Ge", 0.5017, 0.4234, 0.728], ["Dy", 0.8374, 0.9971, 0.9329], ["Dy", 0.1202, 0.4813, 0.8321], ["O", 0.1113, 0.4849, 0.7275], ["O", 0.653, 0.8437, 0.9629], ["Dy", 0.1611, 0.5317, 0.9227], ["O", 0.8372, 0.6729, 0.9649], ["O", 0.8302, 0.1705, 0.6452], ["O", 0.4097, 0.2831, 0.8027], ["Ge", 0.4479, 0.5898, 0.6736], ["O", 0.1475, 0.3185, 0.6438], ["O", 0.8599, 0.5571, 0.91], ["Dy", 0.0679, 0.4146, 0.6791], ["O", 0.6033, 0.8669, 0.8232], ["Ge", 0.8941, 0.8892, 0.7536], ["O", 0.6894, 0.3662, 0.9625], ["Dy", 0.3966, 0.8818, 0.6837], ["O", 0.8361, 0.1645, 0.9617], ["O", 0.1774, 0.8401, 0.647], ["O", 0.5678, 0.5702, 0.8844], ["Ge", 0.7427, 0.8181, 0.8158], ["Dy", 0.0665, 0.7761, 0.81], ["O", 0.3157, 0.6561, 0.9623], ["O", 0.7804, 0.7921, 0.8538], ["O", 0.6786, 0.8396, 0.6464], ["Dy", 0.7789, 0.519, 0.7836], ["O", 0.9967, 0.941, 0.908], ["Dy", 0.7546, 0.5686, 0.8681], ["O", 0.3679, 0.9974, 0.9108], ["O", 0.9148, 0.1475, 0.8926], ["O", 0.8589, 0.6905, 0.645], ["O", 0.3346, 0.1877, 0.9654], ["O", 0.7927, 0.3211, 0.6928], ["Ge", 0.3402, 0.3589, 0.9429], ["O", 0.653, 0.402, 0.7377], ["O", 0.9219, 0.7544, 0.7685], ["O", 0.5702, 0.9852, 0.7639], ["Dy", 0.4081, 0.8822, 0.7982], ["O", 0.293, 0.4408, 0.9131], ["O", 0.5238, 0.0306, 0.6453], ["Ge", 0.6883, 0.1815, 0.6653], ["O", 0.5739, 0.5299, 0.6955], ["O", 0.7463, 0.874, 0.7753], ["Dy", 0.1707, 0.1318, 0.8063], ["O", 0.0604, 0.0535, 0.7569], ["O", 0.1806, 0.3361, 0.9631], ["Dy", 0.8306, 0.9901, 0.6796], ["O", 0.7197, 0.2583, 0.8928], ["O", 0.0041, 0.9837, 0.6469], ["O", 0.3795, 0.2602, 0.9147], ["O", 0.2525, 0.9579, 0.7843], ["O", 0.8813, 0.5796, 0.827], ["O", 0.0162, 0.1991, 0.6982], ["Dy", 0.4101, 0.4982, 0.7972], ["O", 0.6665, 0.2744, 0.7961], ["O", 0.3445, 0.6647, 0.6478], ["O", 0.8866, 0.2654, 0.8373]]}, "structure_after_r2scan": {"lattice_angstrom": [[9.228, 5.328, 0.0], [-9.228, 5.328, 0.0], [0.0, 0.0, 44.978]], "sites_fractional": [["Si", 0.9978, 0.4974, 0.6102], ["Si", 0.1702, 0.832, 0.6098], ["Si", 0.0028, 0.0026, 0.6098], ["Si", 0.1628, 0.3285, 0.6085], ["Si", 0.334, 0.6618, 0.6104], ["Si", 0.3345, 0.1671, 0.6097], ["Si", 0.5016, 0.5018, 0.6085], ["Si", 0.6685, 0.834, 0.61], ["Si", 0.5023, 0.0012, 0.6082], ["Si", 0.6655, 0.3292, 0.6078], ["Si", 0.8384, 0.672, 0.6096], ["Si", 0.8356, 0.1661, 0.6077], ["C", 0.1678, 0.6646, 0.5966], ["C", 0.3344, 0.9988, 0.5958], ["C", 0.168, 0.1657, 0.5947], ["C", 0.3329, 0.4978, 0.5954], ["C", 0.4991, 0.8315, 0.5961], ["C", 0.5014, 0.3341, 0.5954], ["C", 0.6703, 0.6682, 0.5956], ["C", 0.835, 0.9998, 0.5952], ["C", 0.6682, 0.1653, 0.5942], ["C", 0.8326, 0.5012, 0.5961], ["C", 0.0046, 0.835, 0.5961], ["C", 0.9992, 0.3335, 0.5947], ["Si", 0.1671, 0.6662, 0.5539], ["Si", 0.333, 0.9994, 0.5535], ["Si", 0.1666, 0.1661, 0.5533], ["Si", 0.333, 0.4996, 0.5534], ["Si", 0.4995, 0.8327, 0.5537], ["Si", 0.5, 0.3336, 0.5533], ["Si", 0.6676, 0.667, 0.5535], ["Si", 0.8339, 0.0001, 0.5534], ["Si", 0.667, 0.1662, 0.5527], ["Si", 0.8329, 0.5004, 0.5536], ["Si", 0.001, 0.8338, 0.5536], ["Si", 0.9998, 0.3333, 0.5531], ["C", 0.1667, 0.5, 0.5394], ["C", 0.3333, 0.8333, 0.5394], ["C", 0.1667, 1.0, 0.5394], ["C", 0.3333, 0.3333, 0.5394], ["C", 0.5, 0.6667, 0.5394], ["C", 0.5, 0.1667, 0.5394], ["C", 0.6667, 0.5, 0.5394], ["C", 0.8333, 0.8333, 0.5394], ["C", 0.6667, 1.0, 0.5394], ["C", 0.8333, 0.3333, 0.5394], ["C", 0.0, 0.6667, 0.5394], ["C", 0.0, 0.1667, 0.5394], ["Si", 0.1667, 0.5, 0.4973], ["Si", 0.3333, 0.8333, 0.4973], ["Si", 0.1667, 1.0, 0.4973], ["Si", 0.3333, 0.3333, 0.4973], ["Si", 0.5, 0.6667, 0.4973], ["Si", 0.5, 0.1667, 0.4973], ["Si", 0.6667, 0.5, 0.4973], ["Si", 0.8333, 0.8333, 0.4973], ["Si", 0.6667, 1.0, 0.4973], ["Si", 0.8333, 0.3333, 0.4973], ["Si", 0.0, 0.6667, 0.4973], ["Si", 0.0, 0.1667, 0.4973], ["C", 0.1667, 0.6667, 0.4833], ["C", 0.3333, 0.0, 0.4833], ["C", 0.1667, 0.1667, 0.4833], ["C", 0.3333, 0.5, 0.4833], ["C", 0.5, 0.8333, 0.4833], ["C", 0.5, 0.3333, 0.4833], ["C", 0.6667, 0.6667, 0.4833], ["C", 0.8333, 0.0, 0.4833], ["C", 0.6667, 0.1667, 0.4833], ["C", 0.8333, 0.5, 0.4833], ["C", 0.0, 0.8333, 0.4833], ["C", 0.0, 0.3333, 0.4833], ["Si", 0.1667, 0.6667, 0.4413], ["Si", 0.3333, 0.0, 0.4413], ["Si", 0.1667, 0.1667, 0.4413], ["Si", 0.3333, 0.5, 0.4413], ["Si", 0.5, 0.8333, 0.4413], ["Si", 0.5, 0.3333, 0.4413], ["Si", 0.6667, 0.6667, 0.4413], ["Si", 0.8333, 0.0, 0.4413], ["Si", 0.6667, 0.1667, 0.4413], ["Si", 0.8333, 0.5, 0.4413], ["Si", 0.0, 0.8333, 0.4413], ["Si", 0.0, 0.3333, 0.4413], ["C", 1.0, 0.5, 0.4275], ["C", 0.1667, 0.8333, 0.4275], ["C", 0.0, 0.0, 0.4275], ["C", 0.1667, 0.3333, 0.4275], ["C", 0.3333, 0.6667, 0.4275], ["C", 0.3333, 0.1667, 0.4275], ["C", 0.5, 0.5, 0.4275], ["C", 0.6667, 0.8333, 0.4275], ["C", 0.5, 1.0, 0.4275], ["C", 0.6667, 0.3333, 0.4275], ["C", 0.8333, 0.6667, 0.4275], ["C", 0.8333, 0.1667, 0.4275], ["Si", 1.0, 0.5, 0.3854], ["Si", 0.1667, 0.8333, 0.3854], ["Si", 0.0, 0.0, 0.3854], ["Si", 0.1667, 0.3333, 0.3854], ["Si", 0.3333, 0.6667, 0.3854], ["Si", 0.3333, 0.1667, 0.3854], ["Si", 0.5, 0.5, 0.3854], ["Si", 0.6667, 0.8333, 0.3854], ["Si", 0.5, 1.0, 0.3854], ["Si", 0.6667, 0.3333, 0.3854], ["Si", 0.8333, 0.6667, 0.3854], ["Si", 0.8333, 0.1667, 0.3854], ["C", 0.1667, 0.6667, 0.3713], ["C", 0.3333, 0.0, 0.3713], ["C", 0.1667, 0.1667, 0.3713], ["C", 0.3333, 0.5, 0.3713], ["C", 0.5, 0.8333, 0.3713], ["C", 0.5, 0.3333, 0.3713], ["C", 0.6667, 0.6667, 0.3713], ["C", 0.8333, 0.0, 0.3713], ["C", 0.6667, 0.1667, 0.3713], ["C", 0.8333, 0.5, 0.3713], ["C", 0.0, 0.8333, 0.3713], ["C", 0.0, 0.3333, 0.3713], ["H", 0.1667, 0.6667, 0.3476], ["H", 0.3333, 0.0, 0.3476], ["H", 0.1667, 0.1667, 0.3476], ["H", 0.3333, 0.5, 0.3476], ["H", 0.5, 0.8333, 0.3476], ["H", 0.5, 0.3333, 0.3476], ["H", 0.6667, 0.6667, 0.3476], ["H", 0.8333, 0.0, 0.3476], ["H", 0.6667, 0.1667, 0.3476], ["H", 0.8333, 0.5, 0.3476], ["H", 0.0, 0.8333, 0.3476], ["H", 0.0, 0.3333, 0.3476], ["Si", 0.9984, 0.5005, 0.0001], ["Si", 0.1661, 0.8319, 0.9998], ["Si", 0.9997, 0.0004, 0.0009], ["Si", 0.1667, 0.3325, 0.0003], ["Si", 0.3277, 0.6627, 0.999], ["Si", 0.3307, 0.1687, 0.0025], ["Si", 0.4979, 0.4988, 0.9997], ["Si", 0.6613, 0.834, 0.9992], ["Si", 0.5007, 0.0076, 0.9993], ["Si", 0.6673, 0.3353, 0.0008], ["Si", 0.8331, 0.6701, 0.0013], ["Si", 0.8329, 0.1638, 0.9973], ["C", 0.1641, 0.6647, 0.0138], ["C", 0.3322, 0.0013, 0.014], ["C", 0.1645, 0.1677, 0.0153], ["C", 0.3329, 0.5001, 0.0139], ["C", 0.4945, 0.8345, 0.0128], ["C", 0.5011, 0.3346, 0.0143], ["C", 0.6638, 0.667, 0.0131], ["C", 0.8309, 0.9987, 0.0137], ["C", 0.6692, 0.1697, 0.0133], ["C", 0.833, 0.5015, 0.0142], ["C", 0.0003, 0.8337, 0.0144], ["C", 0.999, 0.3334, 0.0124], ["Si", 0.1662, 0.6661, 0.0558], ["Si", 0.3331, 0.9998, 0.0559], ["Si", 0.1659, 0.1668, 0.0565], ["Si", 0.3334, 0.5002, 0.0558], ["Si", 0.4987, 0.8335, 0.0553], ["Si", 0.5005, 0.3337, 0.0562], ["Si", 0.6659, 0.6668, 0.0556], ["Si", 0.8327, 0.9998, 0.0555], ["Si", 0.6673, 0.167, 0.0555], ["Si", 0.8335, 0.5001, 0.0562], ["Si", 0.0001, 0.8334, 0.0561], ["Si", 0.9997, 0.333, 0.0553], ["C", 0.1667, 0.5, 0.0699], ["C", 0.3333, 0.8333, 0.0699], ["C", 0.1667, 1.0, 0.0699], ["C", 0.3333, 0.3333, 0.0699], ["C", 0.5, 0.6667, 0.0699], ["C", 0.5, 0.1667, 0.0699], ["C", 0.6667, 0.5, 0.0699], ["C", 0.8333, 0.8333, 0.0699], ["C", 0.6667, 1.0, 0.0699], ["C", 0.8333, 0.3333, 0.0699], ["C", 0.0, 0.6667, 0.0699], ["C", 0.0, 0.1667, 0.0699], ["Si", 0.1667, 0.5, 0.112], ["Si", 0.3333, 0.8333, 0.112], ["Si", 0.1667, 1.0, 0.112], ["Si", 0.3333, 0.3333, 0.112], ["Si", 0.5, 0.6667, 0.112], ["Si", 0.5, 0.1667, 0.112], ["Si", 0.6667, 0.5, 0.112], ["Si", 0.8333, 0.8333, 0.112], ["Si", 0.6667, 1.0, 0.112], ["Si", 0.8333, 0.3333, 0.112], ["Si", 0.0, 0.6667, 0.112], ["Si", 0.0, 0.1667, 0.112], ["C", 0.1667, 0.6667, 0.126], ["C", 0.3333, 0.0, 0.126], ["C", 0.1667, 0.1667, 0.126], ["C", 0.3333, 0.5, 0.126], ["C", 0.5, 0.8333, 0.126], ["C", 0.5, 0.3333, 0.126], ["C", 0.6667, 0.6667, 0.126], ["C", 0.8333, 0.0, 0.126], ["C", 0.6667, 0.1667, 0.126], ["C", 0.8333, 0.5, 0.126], ["C", 0.0, 0.8333, 0.126], ["C", 0.0, 0.3333, 0.126], ["Si", 0.1667, 0.6667, 0.168], ["Si", 0.3333, 0.0, 0.168], ["Si", 0.1667, 0.1667, 0.168], ["Si", 0.3333, 0.5, 0.168], ["Si", 0.5, 0.8333, 0.168], ["Si", 0.5, 0.3333, 0.168], ["Si", 0.6667, 0.6667, 0.168], ["Si", 0.8333, 0.0, 0.168], ["Si", 0.6667, 0.1667, 0.168], ["Si", 0.8333, 0.5, 0.168], ["Si", 0.0, 0.8333, 0.168], ["Si", 0.0, 0.3333, 0.168], ["C", 1.0, 0.5, 0.1818], ["C", 0.1667, 0.8333, 0.1818], ["C", 0.0, 0.0, 0.1818], ["C", 0.1667, 0.3333, 0.1818], ["C", 0.3333, 0.6667, 0.1818], ["C", 0.3333, 0.1667, 0.1818], ["C", 0.5, 0.5, 0.1818], ["C", 0.6667, 0.8333, 0.1818], ["C", 0.5, 1.0, 0.1818], ["C", 0.6667, 0.3333, 0.1818], ["C", 0.8333, 0.6667, 0.1818], ["C", 0.8333, 0.1667, 0.1818], ["Si", 1.0, 0.5, 0.2239], ["Si", 0.1667, 0.8333, 0.2239], ["Si", 0.0, 0.0, 0.2239], ["Si", 0.1667, 0.3333, 0.2239], ["Si", 0.3333, 0.6667, 0.2239], ["Si", 0.3333, 0.1667, 0.2239], ["Si", 0.5, 0.5, 0.2239], ["Si", 0.6667, 0.8333, 0.2239], ["Si", 0.5, 1.0, 0.2239], ["Si", 0.6667, 0.3333, 0.2239], ["Si", 0.8333, 0.6667, 0.2239], ["Si", 0.8333, 0.1667, 0.2239], ["C", 0.1667, 0.6667, 0.2379], ["C", 0.3333, 0.0, 0.2379], ["C", 0.1667, 0.1667, 0.2379], ["C", 0.3333, 0.5, 0.2379], ["C", 0.5, 0.8333, 0.2379], ["C", 0.5, 0.3333, 0.2379], ["C", 0.6667, 0.6667, 0.2379], ["C", 0.8333, 0.0, 0.2379], ["C", 0.6667, 0.1667, 0.2379], ["C", 0.8333, 0.5, 0.2379], ["C", 0.0, 0.8333, 0.2379], ["C", 0.0, 0.3333, 0.2379], ["H", 0.1667, 0.6667, 0.2617], ["H", 0.3333, 0.0, 0.2617], ["H", 0.1667, 0.1667, 0.2617], ["H", 0.3333, 0.5, 0.2617], ["H", 0.5, 0.8333, 0.2617], ["H", 0.5, 0.3333, 0.2617], ["H", 0.6667, 0.6667, 0.2617], ["H", 0.8333, 0.0, 0.2617], ["H", 0.6667, 0.1667, 0.2617], ["H", 0.8333, 0.5, 0.2617], ["H", 0.0, 0.8333, 0.2617], ["H", 0.0, 0.3333, 0.2617], ["O", 0.3235, 0.502, 0.8419], ["O", 0.166, 0.1705, 0.85], ["Dy", 0.7472, 0.4836, 0.6793], ["O", 0.0291, 0.4255, 0.8805], ["Ge", 0.024, 0.7785, 0.672], ["O", 0.8425, 0.1711, 0.7597], ["O", 0.5076, 0.0298, 0.9629], ["O", 0.6509, 0.0181, 0.6923], ["O", 0.4254, 0.0359, 0.7116], ["O", 0.6316, 0.5893, 0.8101], ["Ge", 0.5132, 0.1989, 0.8273], ["Dy", 0.5429, 0.7389, 0.7433], ["O", 0.4863, 0.7117, 0.6966], ["O", 0.3091, 0.7002, 0.8971], ["Dy", 0.268, 0.8618, 0.8691], ["O", 0.5473, 0.3094, 0.8584], ["O", 0.8969, 0.9653, 0.8157], ["Ge", 0.1721, 0.5969, 0.7513], ["O", 0.509, 0.5133, 0.645], ["Dy", 0.1963, 0.1797, 0.6766], ["O", 0.0087, 0.0021, 0.965], ["O", 0.3365, 0.6343, 0.7725], ["Dy", 0.7605, 0.0796, 0.8018], ["O", 0.0852, 0.9311, 0.695], ["O", 0.9607, 0.6348, 0.6964], ["O", 0.3361, 0.1681, 0.6452], ["Dy", 0.5488, 0.1869, 0.9245], ["O", 0.275, 0.4222, 0.6905], ["O", 0.4338, 0.0127, 0.8363], ["Dy", 0.968, 0.982, 0.8661], ["O", 0.159, 0.293, 0.7907], ["Dy", 0.6431, 0.1429, 0.7346], ["Dy", 0.3524, 0.3417, 0.873], ["O", 0.2456, 0.7552, 0.7289], ["Dy", 0.0562, 0.2293, 0.7459], ["O", 0.9844, 0.5019, 0.962], ["O", 0.1713, 0.8298, 0.9639], ["Ge", 0.8748, 0.2465, 0.8782], ["Dy", 0.5158, 0.7106, 0.871], ["O", 0.4942, 0.5091, 0.754], ["Ge", 0.8337, 0.5173, 0.9476], ["O", 0.9851, 0.4905, 0.6459], ["Dy", 0.2277, 0.964, 0.7359], ["O", 0.1015, 0.8876, 0.8451], ["O", 0.4877, 0.4829, 0.9629], ["Dy", 0.1766, 0.9909, 0.9359], ["O", 0.0552, 0.5561, 0.7819], ["O", 0.6628, 0.3074, 0.6446], ["O", 0.777, 0.8161, 0.7205], ["Dy", 0.4572, 0.8384, 0.935], ["O", 0.6261, 0.8723, 0.9043], ["O", 0.2969, 0.2168, 0.7283], ["O", 0.2153, 0.7026, 0.8317], ["Ge", 0.4748, 0.37, 0.7298], ["Dy", 0.8327, 0.9799, 0.9338], ["Dy", 0.1015, 0.4565, 0.8319], ["O", 0.0966, 0.4436, 0.729], ["O", 0.6476, 0.8353, 0.9633], ["Dy", 0.1555, 0.5091, 0.9244], ["O", 0.8335, 0.6634, 0.9645], ["O", 0.8287, 0.1637, 0.6452], ["O", 0.4026, 0.2533, 0.8066], ["Ge", 0.4203, 0.5612, 0.6722], ["O", 0.144, 0.3136, 0.644], ["O", 0.8307, 0.5215, 0.9101], ["Dy", 0.0425, 0.3839, 0.68], ["O", 0.5871, 0.8384, 0.8238], ["Ge", 0.8704, 0.8383, 0.7538], ["O", 0.6808, 0.3537, 0.9628], ["Dy", 0.4027, 0.86, 0.6834], ["O", 0.8346, 0.154, 0.9616], ["O", 0.1747, 0.8245, 0.6478], ["O", 0.5507, 0.5422, 0.8836], ["Ge", 0.7242, 0.786, 0.8169], ["Dy", 0.0431, 0.731, 0.809], ["O", 0.312, 0.649, 0.9625], ["O", 0.7623, 0.7635, 0.855], ["O", 0.6706, 0.8355, 0.6455], ["Dy", 0.7273, 0.472, 0.7863], ["O", 0.9901, 0.9132, 0.9086], ["Dy", 0.7361, 0.5397, 0.8678], ["O", 0.3629, 0.9789, 0.9104], ["O", 0.925, 0.1306, 0.8947], ["O", 0.8583, 0.6875, 0.6476], ["O", 0.3269, 0.1816, 0.9661], ["O", 0.773, 0.2956, 0.6935], ["Ge", 0.3368, 0.3446, 0.9437], ["O", 0.6091, 0.3329, 0.7441], ["O", 0.8914, 0.6981, 0.7686], ["O", 0.5538, 0.9445, 0.7638], ["Dy", 0.3911, 0.8492, 0.7986], ["O", 0.2857, 0.419, 0.9131], ["O", 0.5165, 0.0179, 0.6454], ["Ge", 0.6809, 0.1607, 0.6649], ["O", 0.5487, 0.4651, 0.6971], ["O", 0.7258, 0.8272, 0.776], ["Dy", 0.1594, 0.0892, 0.8065], ["O", 0.036, 0.0022, 0.7572], ["O", 0.1786, 0.3337, 0.9633], ["Dy", 0.8238, 0.9561, 0.6798], ["O", 0.714, 0.2183, 0.8932], ["O", 0.0019, 0.003, 0.6461], ["O", 0.3739, 0.2419, 0.9155], ["O", 0.2333, 0.9216, 0.7842], ["O", 0.8581, 0.5369, 0.8268], ["O", 0.9954, 0.1684, 0.6982], ["Dy", 0.3853, 0.4588, 0.7982], ["O", 0.6533, 0.2325, 0.8022], ["O", 0.3391, 0.6525, 0.6478], ["O", 0.8859, 0.2292, 0.8387]]}, "definitions": "The barrier for holes is the channel's valence edge less the insulator's, and that for electrons is the insulator's conduction edge less the channel's. By our own rule, the glass's valence edge passes over one filled level for every 20 anions, which in oxides usually puts it 0.2 to 0.7 eV under the highest, and with nitrogen can put it further. Its conduction edge passes over up to as many empty levels that are spread over fewer than ten atoms.", "run_times": ["r²SCAN and HSE06 on the channel's crystal in our DFT code (8 atoms): 8 s on 16 vCPUs (Intel Xeon).", "melt, quench and vibrations of the glass with PET-MAD, 6 runs (106 atoms): 1,355 to 1,672 s each on 4 vCPUs (Intel Xeon).", "r²SCAN relaxation of the glass in our DFT code, 6 runs (106 atoms): 428 to 1,085 s each on 16 vCPUs (Intel Xeon).", "levels of the glass in our DFT code, once with HSE06 and twice with dielectric-dependent PBE0, 6 runs (106 atoms): 385 to 547 s each on 16 vCPUs (Intel Xeon).", "melt and quench of the insulator on the channel with PET-MAD, 10 runs (278 atoms): 793 to 1,710 s each on 16 vCPUs (AMD EPYC, Intel Xeon).", "r²SCAN relaxation of the stack in our DFT code, 10 runs (374 atoms): 296 to 803 s each on 16 vCPUs (Intel Xeon)."]}